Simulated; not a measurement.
{"formula": "SrGdFe4C4", "space_group": "P4/mmm", "property": "plasma frequency and Fermi velocity", "method": {"name": "r²SCAN", "program": "The DFT code and BoltzTraP2 26.3.1", "known_error": "In our tests on 28 metals, its plasma frequencies missed the measured ones by 13% in the median and were mostly too high, most of all in the magnets Fe and FeSn, at 1.7 and 2.6 times the measured."}, "notes": ["BoltzTraP2 interpolated the bands from 756 irreducible k-points. The sums over the Fermi surface are at 300 K, without spin–orbit coupling, averaged over magnetic domains. The plasma frequency is Drude's, unscreened. All electrons are taken to have one mean free path λ, which isn't calculated. Correlations that make electrons heavier are left out.", "These are the figures of the magnetic order that is given, and can change much with that order.", "The remaining notes are on the crystal's structure and ground state.", "r²SCAN puts the magnetic metals Cr, Fe and Co too low in energy beside many of their compounds, so one that has been made can seem unstable, most of all where that element is among its competing phases.", "r²SCAN can give a metal moments that are too large, or that the real one lacks, and can choose the wrong order."], "caution": "The crystal's structure or ground state is in some doubt; see the notes after the results.", "values": {"plasma_frequency_eV": 2.54, "rms_fermi_velocity_1e5_m_per_s": 2.63, "resistivity_times_mean_free_path_1e-16_ohm_m2": 21.6, "lowest_plasma_frequency_eV": 1.71, "highest_plasma_frequency_eV": 2.87, "resistivity_times_mean_free_path_along_best_axis_1e-16_ohm_m2": 17.3, "resistivity_times_mean_free_path_along_worst_axis_1e-16_ohm_m2": 43.3, "spin_polarisation_of_current_percent": 0}, "structure": {"cell": {"a": 3.469, "c": 10.08}, "sites": [["Sr", "1a", 0, 0, 0], ["Gd", "1d", 0.5, 0.5, 0.5], ["Fe", "4i", 0, 0.5, 0.2627], ["C", "2g", 0, 0, 0.3441], ["C", "2h", 0.5, 0.5, 0.1826]], "relaxed_in": "r²SCAN", "starting_structure": "a calculated one, made by putting other elements into a structure from the Materials Project or the Crystallography Open Database and relaxing it with the learned potential PET-OMat"}, "ground_state": {"method": "r²SCAN", "program": "dft", "energy_above_hull_meV_per_atom": 151, "magnetic_order": "ferrimagnetic", "kind_of_order_is_decided_in_this_method": false}, "notes_on_the_results": {"notes": ["The plasma frequency is 2.87 eV in the ab plane and 1.71 along c, with a root mean square of 2.54.", "The resistivity times λ is 17.3 × 10⁻¹⁶ Ω m² in the ab plane and 43.3 along c, with a harmonic mean of 21.6.", "The mean plasma frequency is 1.80 eV for the majority spin and 1.80 eV for the minority spin, which add in squares. In these sums the two spins have 0.21 and 0.23 states per eV and atom, with root-mean-square velocities of 2.69 and 2.58 × 10⁵ m/s. With one relaxation time, the current's spin polarisation is 0%.", "The remaining notes are on the crystal's structure and ground state.", "The magnetic order is undecided, since the lowest states are too close to rank with confidence."]}, "run_times": {"this_property": ["r²SCAN single point with band energies, 6 runs (10 atoms, 784 k-points, spin-polarised): from 33 s (bands at 120 k-points) to 56 s (bands at 320 k-points) on 16 vCPUs (Intel Xeon), summing to 4.4 min.", "BoltzTraP2, band interpolation and Boltzmann transport, 3 runs (10 atoms, 24 bands): from 7 s (120 irreducible k-points) to 11 s (756 irreducible k-points) on 4 vCPUs (AMD EPYC), summing to 25 s.", "Together these used 72 vCPU-minutes."]}}